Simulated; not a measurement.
{"formula": "C17H10ClN3O2", "space_group": "P-1", "property": "Bader charges", "method": {"name": "r²SCAN+rVV10, with Bader's analysis of the density", "program": "our DFT code", "known_error": "In our tests on over 100 crystals, our DFT code's and VASP's mean charges of an element differed by 0.01 e in the median, and by about 0.3 e at most, in perchlorates, where our DFT code's match a calculation with all the electrons."}, "notes": ["Sites are numbered by element in the order of the structure's list, and are given only where an element's atoms differ by 0.05 e or more.", "A Bader charge is not an oxidation state: in a salt it's usually smaller, and in an alloy it also counts how the atoms share the space.", "Our own script averages the atoms' charges, and gives any maximum of the density on a bond between two like atoms of a non-metal or metalloid to those atoms.", "The remaining notes are on the crystal's structure and ground state.", "In a crystal of molecules, the gap in r²SCAN+rVV10 was typically 35 to 45% narrower than by G₀W₀ in our tests."], "structure": {"cell": {"a": 5.86, "b": 7.333, "c": 15.31, "alpha": 85.77, "beta": 88.26, "gamma": 81.28}, "sites": [["C", "2i", 0.0022, 0.1833, 0.0811], ["C", "2i", -0.0062, 0.9327, 0.3933], ["C", "2i", 0.0175, 0.5633, 0.2281], ["C", "2i", 0.0412, 0.3435, 0.8572], ["C", "2i", 0.0929, 0.5307, 0.624], ["C", "2i", 0.0875, 0.6516, 0.0659], ["C", "2i", 0.1046, 0.919, 0.7471], ["C", "2i", 0.1216, 0.0332, 0.2211], ["C", "2i", 0.1514, 0.4462, 0.706], ["C", "2i", 0.1346, 0.3937, 0.3934], ["C", "2i", 0.1701, 0.9705, 0.6623], ["C", "2i", 0.1714, 0.086, 0.132], ["C", "2i", 0.2302, 0.76, 0.8842], ["C", "2i", 0.2215, 0.8903, 0.3636], ["C", "2i", 0.246, 0.485, 0.2458], ["C", "2i", 0.2876, 0.9354, 0.2784], ["C", "2i", 0.3032, 0.4013, 0.328], ["H", "2i", 0.0536, 0.1098, 0.5403], ["H", "2i", 0.1802, 0.3298, 0.4579], ["H", "2i", 0.2252, 0.5385, 0.5734], ["H", "2i", 0.2539, 0.5786, 0.0483], ["H", "2i", 0.3286, 0.3871, 0.7196], ["H", "2i", 0.3471, 0.9347, 0.6402], ["H", "2i", 0.3435, 0.0481, 0.1046], ["H", "2i", 0.3786, 0.4904, 0.1951], ["H", "2i", 0.4625, 0.8971, 0.254], ["H", "2i", 0.4813, 0.3446, 0.341], ["O", "2i", 0.2699, 0.8196, 0.7988], ["O", "2i", 0.3896, 0.6664, 0.9222], ["N", "2i", 0.0448, 0.2326, 0.9922], ["N", "2i", 0.2426, 0.2256, 0.8722], ["N", "2i", 0.2459, 0.158, 0.9528], ["Cl", "2i", 0.4235, 0.7788, 0.4384]], "relaxed_in": "r²SCAN+rVV10", "starting_structure": "a measured one from the Crystallography Open Database"}, "values": {"mean_charges_e": {"C": 0.2, "H": 0.09, "O": -1.19, "N": -0.54, "Cl": -0.26}, "charges_of_unlike_sites_e": {"C1": 0.38, "C2": 0.02, "C3": 0.0, "C4": 0.45, "C5": -0.04, "C6": 0.37, "C7": 0.49, "C8": 0.06, "C9": -0.03, "C10": -0.04, "C11": 0.03, "C12": 0.05, "C13": 1.6, "C14": 0.05, "C15": -0.04, "C16": 0.03, "C17": -0.03, "H1": 0.08, "H2": 0.03, "H3": 0.05, "H4": 0.21, "H5": 0.06, "H6": 0.09, "H7": 0.16, "H8": 0.08, "H9": 0.12, "H10": 0.05, "N1": -0.93, "N2": -0.61, "N3": -0.08}, "mean_basin_volumes_Å3": {"C": 9.7, "H": 5.8, "O": 15.8, "N": 13.0, "Cl": 29.4}}, "ground_state": {"method": "r²SCAN+rVV10", "program": "our DFT code", "energy_above_hull_meV_per_atom": 322, "magnetic_order": "none"}, "notes_on_the_results": {"notes": ["The remaining notes are on the crystal's structure and ground state.", "Its volume ends 7% smaller than in the measured structure from which it began. The calculation leaves out thermal and zero-point expansion."]}, "run_times": {"this_property": ["Our DFT code, r²SCAN+rVV10 single point with Bader charges (66 atoms, 72 k-points): 71 s on 16 vCPUs (Intel Xeon)."]}}